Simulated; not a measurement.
{"formula": "FeMoO4F", "space_group": "C2/c", "property": "magnetic ordering temperature, exchange couplings and magnons", "method": {"name": "r²SCAN linear response, with a classical Monte Carlo", "program": "The DFT code and UppASD 6.0.2"}, "notes": ["The spins are turned slightly, with all the electrons free to relax, and the energy is mapped on E = −Σ J e·e over pairs of unit vectors, so a positive J favours parallel spins.", "The magnons are from linear spin-wave theory without anisotropy.", "The response leaves out the U with which the crystal was relaxed.", "The Curie–Weiss temperature is much rougher than an ordering temperature, and can have the wrong sign where couplings compete.", "A coupling's neighbours are the number of such pairs that an atom of its first site has, on average.", "With the same couplings, quantum spins S would have mean-field and Curie–Weiss temperatures (S + 1)/S times as large as these classical ones.", "The remaining notes are on the crystal's structure and ground state.", "In our tests on oxides, the gap in r²SCAN with a U missed measured ones by 0.5 eV on average, and was about as often too wide as too narrow.", "r²SCAN+U can choose the wrong magnetic order, or give one to a crystal that really has none."], "caution": "Some of these results are doubtful; see the notes after them.", "values": {"neel_temperature_K": 89, "mean_field_temperature_K": 328, "curie_weiss_temperature_K": -342, "model_keeps_the_order": true, "magnon_bandwidth_meV": 38, "fastest_magnon_speed_km_per_s": 21, "slowest_magnon_speed_km_per_s": 2.3, "mean_spins_with_what_they_induce_μB": {"Fe": 4.92}, "chief_couplings": [{"pair": "Fe–Fe", "distance_Å": 3.82, "neighbours": 2, "spins": "opposed", "J_meV": -39.2}, {"pair": "Fe–Fe", "distance_Å": 5.48, "neighbours": 4, "spins": "parallel", "J_meV": -1.2}, {"pair": "Fe–Fe", "distance_Å": 5.52, "neighbours": 2, "spins": "opposed", "J_meV": -2.9}, {"pair": "Fe–Fe", "distance_Å": 5.52, "neighbours": 2, "spins": "opposed", "J_meV": -0.1}, {"pair": "Fe–Fe", "distance_Å": 7.64, "neighbours": 2, "spins": "parallel", "J_meV": 1.5}]}, "structure": {"cell": {"a": 7.897, "b": 7.713, "c": 7.639, "beta": 119.96}, "sites": [["Fe", "4a", 0, 0, 0], ["Mo", "4e", 0, 0.3851, 0.25], ["O", "8f", 0.0193, 0.2504, 0.4459], ["O", "8f", 0.2113, 0.4843, 0.8446], ["F", "4e", 0, 0.9419, 0.25]], "relaxed_in": "r²SCAN+U (U = 2.5 eV on Fe and 2.7 eV on Mo)", "starting_structure": "a calculated one from the Open Quantum Materials Database"}, "ground_state": {"method": "r²SCAN+U", "program": "dft", "energy_above_hull_meV_per_atom": 3, "magnetic_order": "antiferromagnetic"}, "notes_on_the_results": {"notes": ["In this calculation it is an insulator.", "All of one atom's couplings add up to: Fe +84.8 meV. In such a sum each counts as positive where it favours this order. The model fades them out between 7 and 14 Å, and each sum is of the faded ones, though the chief couplings are given whole. In the model, parallel spins lie 87 meV per spin above this order, with the structure held.", "In the model this order is stable against every small turn, so no spiral, canting or other order lies lower.", "In one direction its order has next to no stiffness, since its layers or chains are hardly coupled or since couplings cancel, and a lone layer or chain of such spins never quite orders. So the Monte Carlo's figure is only an estimate: the temperature at which the order spreads across the finite sample that was simulated, or across one of its layers. Whether and where the real crystal orders would depend on its anisotropy and on quantum fluctuations, which are left out.", "The response is on a k-mesh of 48 points, with a smearing of 0.05 eV.", "For Cr, Mn, Fe and Ni, r²SCAN's couplings are usually too strong (judging by Alaei et al., arXiv:2504.15764). Classical spins order too low, which partly hides that in the temperature.", "The remaining notes are on the crystal's structure and ground state.", "The crystal's relaxation began in space group P-1 with 14 atoms in the primitive cell, and ended within 0.03 Å of the higher symmetry of space group C2/c."]}, "run_times": {"this_property": ["r²SCAN single point (28 atoms, 36 k-points, spin-polarised, light settings): 14 s on 16 vCPUs (Intel Xeon).", "r²SCAN single point with exchange couplings (28 atoms, 48 k-points, spin-polarised): 5.5 min on 16 vCPUs (Intel Xeon).", "UppASD, classical Heisenberg Monte Carlo temperature scan with the model's ground state and spin waves (4 spins and 224 couplings per cell, supercells of some thousands of spins): 6.2 min on 2 vCPUs (AMD EPYC).", "Together these used 1.7 vCPU-hours."]}}